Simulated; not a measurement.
{"material": "amorphous Ti₈₈La₁₂ oxide", "nominal_atomic_percent": {"La": 4.08, "O": 65.99, "Ti": 29.93}, "how_its_cells_were_made": "The learned potential PET-MAD-S 1.6 cooled 6 melts of about 100 atoms (starting temperature 2800 to 3300 K) at 61 to 73 K/ps, with its pressure corrected to DFT's, to 45% of their starting temperature, and then to 300 K in a few ps. VASP, in r²SCAN+rVV10 without spin, then relaxed each glass's atoms and volume at 0 K. Springs kept the hot anions from pairing. So fast a quench leaves more disorder than a real glass has, and the composition may really crystallise or unmix.", "cell": "Number 4 of 5. One cell's values scatter about the glass's.", "atoms_in_the_cell": {"La": 4, "O": 66, "Ti": 30}, "structure": {"method": "A learned potential's quench, last relaxed in r²SCAN+rVV10 by our DFT code.", "cubic_cell_side_angstrom": 10.519, "positions_angstrom": {"La": [[3.04, 8.74, 7.22], [4.19, 3.25, 0.35], [4.09, 2.08, 7.0], [8.4, 7.97, 2.49]], "O": [[9.52, 8.73, 0.04], [5.93, 2.08, 2.07], [2.62, 4.79, 1.29], [0.69, 1.56, 8.16], [8.16, 10.36, 1.67], [10.05, 7.26, 4.2], [9.41, 2.22, 5.48], [6.0, 1.29, 5.8], [1.93, 2.12, 10.25], [7.78, 1.67, 0.01], [7.24, 4.82, 7.59], [10.21, 9.76, 3.49], [7.91, 2.53, 7.45], [0.76, 9.42, 8.5], [4.27, 6.61, 0.4], [8.99, 6.58, 9.2], [5.22, 5.26, 5.91], [3.49, 4.92, 3.83], [8.6, 0.09, 8.45], [4.59, 7.03, 3.43], [3.85, 2.41, 4.54], [7.03, 7.44, 6.29], [10.36, 0.85, 0.18], [5.97, 1.56, 8.64], [4.62, 8.91, 1.63], [3.25, 0.37, 8.51], [1.35, 5.53, 5.6], [9.76, 1.99, 2.74], [4.54, 0.32, 3.4], [6.67, 9.46, 10.19], [6.65, 8.93, 3.88], [2.79, 0.35, 5.89], [4.48, 3.97, 8.45], [2.13, 9.81, 0.37], [1.64, 4.44, 9.02], [9.61, 5.74, 2.01], [9.21, 5.78, 6.55], [3.54, 6.32, 7.58], [2.31, 1.38, 2.2], [4.46, 0.79, 0.32], [1.01, 6.82, 7.76], [6.16, 3.57, 4.25], [0.3, 3.63, 0.82], [10.38, 3.67, 7.19], [6.44, 4.18, 10.34], [6.15, 6.8, 8.72], [0.87, 4.31, 3.24], [8.16, 10.23, 5.91], [7.58, 1.17, 3.78], [0.87, 6.66, 10.49], [8.8, 4.38, 4.57], [7.02, 6.9, 0.83], [9.45, 8.12, 7.16], [6.01, 9.85, 7.51], [2.55, 9.53, 3.32], [1.42, 8.28, 5.46], [7.03, 5.95, 3.26], [4.39, 8.77, 9.31], [1.78, 6.97, 2.48], [2.26, 3.48, 6.49], [5.15, 4.81, 2.04], [0.11, 0.24, 5.91], [8.02, 3.68, 1.91], [1.34, 2.16, 4.56], [4.66, 8.82, 5.45], [9.16, 3.66, 9.46]], "Ti": [[2.15, 4.04, 4.56], [7.16, 0.86, 7.2], [0.07, 6.89, 5.89], [2.77, 0.89, 4.19], [1.7, 0.38, 9.47], [9.81, 9.88, 7.3], [8.73, 3.94, 6.39], [3.56, 6.22, 2.05], [7.68, 1.76, 1.91], [9.51, 4.1, 3.0], [5.49, 5.26, 4.09], [7.95, 6.57, 7.73], [10.46, 7.61, 9.31], [5.6, 7.68, 10.28], [5.24, 5.41, 7.7], [2.04, 5.29, 7.45], [6.86, 5.17, 1.49], [0.87, 5.55, 1.41], [0.69, 1.92, 1.42], [8.68, 10.33, 10.47], [9.29, 0.71, 4.37], [0.42, 3.16, 9.28], [0.61, 2.12, 6.32], [4.86, 8.87, 3.55], [1.07, 8.46, 3.71], [5.32, 10.37, 9.4], [3.43, 10.31, 1.5], [7.5, 3.07, 9.31], [6.5, 9.01, 5.83], [5.69, 1.87, 3.99]]}}, "density": {"method": "The volume that VASP's r²SCAN+rVV10 gave after the learned potential's quench.", "known_error": "It was 4% from the measured density (root mean square) in 45 oxide glasses and dense films.", "g_per_cm3": 4.35}, "thermal_conductivity": {"method": "Calculated by the harmonic theory of Allen and Feldman, in r²SCAN+rVV10 without spin, by our plane-wave PAW DFT code. That relaxed the cell's atoms again at its volume, to 0.003 eV/Å, and found its force constants by perturbation theory, at 500 eV and Γ. They were interpolated to 4×4×4 wavevectors, with the long-ranged forces of the Born charges. A mode's diffusivity sums its couplings to the others by the heat flux, and we gave that sum's delta function a Gaussian's standard deviation of 1.2 meV, which is four spacings of the lower half of the modes. The modes have Bose–Einstein statistics, and the structure is frozen at every temperature. Anharmonicity, the long free paths of sound waves, any electrons' heat and a film's interfaces are left out.", "known_error": "It usually reads low, and it failed its check on films. For about 55 bulk oxide glasses at room temperature, it gave a median 0.8 of the measured value, and 0.65 to 1.1 for eight in ten. About a quarter of those were measured as diffusivities, which we multiplied by our own heat capacities. For 19 oxide and nitride films the median was 0.8 too, but that range was 0.5 to 1.6, and it predicted the changes between one laboratory's films no better than assuming none. In–Zn and In–Ga–Zn oxides read 0.45 to 0.75, and no oxide of Hf or Zr could be checked. Other temperatures are nearly unchecked, and the cold values can be much lower still, as Si₃N₄'s was at 100 K.", "at_300_k_w_per_m_k": 1.12, "along_x_y_and_z_at_300_k_w_per_m_k": [1.08, 1.11, 1.17], "by_temperature_w_per_m_k": {"100 K": 0.507, "150 K": 0.74, "200 K": 0.909, "250 K": 1.03, "300 K": 1.12, "400 K": 1.23, "500 K": 1.29, "600 K": 1.33}}, "dielectric_response": {"method": "Perturbation theory in r²SCAN+rVV10 by our DFT code, on a shifted 2×2×2 mesh, with the ions' part from the harmonic modes at Γ. One soft mode can dominate that part in a cell.", "known_error": "These weren't themselves checked against measurements. In 356 oxide cells both constants were a median 2% above those of a method in VASP, whose static constant erred by about 25% against measured oxides. That one was 1.6 to 1.8 times too high for five of nine films with much La or Zr, and only 0.4 to 0.6 of the four highest measured constants, those of Nb₂O₅, SrTa₂O₆, LaLuO₃ and a bismuth borate.", "electronic_dielectric_constant": 5.44, "static_dielectric_constant": 31.6, "mean_born_charges_e": {"La": 4.64, "O": -2.66, "Ti": 5.23}}, "notes_on_the_results": {"remarks": ["One melt gave no relaxation. The relaxation stalled."]}, "run_times": ["r²SCAN+rVV10 relaxation, perturbation theory with a field and Allen–Feldman sums in our DFT code (100 atoms): 517 s on 16 vCPUs (AMD EPYC)."]}